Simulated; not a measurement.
{"formula": "Bi4As2S3", "space_group": "P-3m1", "property": "quasiparticle band gap", "method": {"name": "G₀W₀ from r²SCAN, without phonons or spin–orbit coupling", "program": "dft", "known_error": "In our tests on nine simple compounds of Tl, Pb or Bi, G₀W₀ from r²SCAN was 0.7 eV too wide on average without spin–orbit coupling."}, "notes": ["Spin–orbit coupling on Bi can narrow the gap by tenths of an eV or more where its p or d states form a band edge, above all a degenerate one.", "The DFT code gives the quasiparticle levels, and our own scripts extrapolate them in plane waves and k-points and interpolate them onto a denser mesh of k-points.", "Coordinates of k are in the reciprocal axes of the conventional cell."], "caution": "The crystal's structure or ground state is in some doubt; see the notes after the results.", "structure": {"cell": {"a": 4.109, "c": 16.239}, "sites": [["Bi", "2c", 0, 0, 0.3339], ["Bi", "2d", "1/3", "2/3", 0.1126], ["As", "2d", "1/3", "2/3", 0.7887], ["S", "1a", 0, 0, 0], ["S", "2d", "1/3", "2/3", 0.4179]], "relaxed_in": "r²SCAN+rVV10", "starting_structure": "a calculated one from the Alexandria database"}, "values": {"band_gap_eV": 0.91, "gap_type": "indirect", "valence_top_at": "near k = (0.02, 0.06, 0.39)", "conduction_bottom_at": "A", "least_direct_gap_eV": 1.06, "least_direct_gap_at": "Γ", "numerical_error_eV": 0.06, "quasiparticle_weight_at_valence_top": 0.75, "quasiparticle_weight_at_conduction_bottom": 0.78, "gap_between_the_same_states_in_r²SCAN_eV": 0.81, "gap_between_the_same_states_with_bare_exchange_eV": 4.8, "band_gap_with_spin_orbit_eV": null}, "ground_state": {"method": "r²SCAN+rVV10", "program": "dft", "energy_above_hull_meV_per_atom": 60, "band_gap_eV": 0.78, "band_gap_with_spin_orbit_eV": 0.0, "magnetic_order": "none"}, "notes_on_the_results": {"notes": ["G₀W₀ starts from r²SCAN without rVV10, whose gap on this structure is 0.81 eV.", "At their nearest, the two edges' k-points lie 0.13 Å⁻¹ apart.", "On 72 k-points, with the screening and the empty bands cut off at 100 eV, G₀W₀'s gap is an unconverged 0.79 eV. Extrapolating the mesh, from 36 and 72 points, changes that by +0.01 eV. Extrapolating the basis, by runs with harder PAW files and cutoffs of up to 260 eV on a coarser mesh, and by a remainder that is fitted to higher cutoffs in small cells, changes it by +0.11 eV. An edge lies between the mesh's points, where the correction is interpolated. The numerical error is about ±0.06 eV, mostly from the basis.", "The gap with spin–orbit coupling isn't given as a value. The coupling leaves r²SCAN with little or no gap. Adding its shifts all the same would leave 0.15 eV, which may be far out.", "The remaining notes are on the crystal's structure and ground state.", "The crystal's relaxation moved far from the starting structure.", "Spin–orbit coupling takes the ground state's density of states at the Fermi level from 0.00 to 0.03 per eV per atom."]}, "run_times": {"this_property": ["G₀W₀@r²SCAN quasiparticle energies with their ground state, 3 runs (9 atoms): from 10 s (36 k-points, 593 bands, 100 eV screening cutoff) to 42 s (4 k-points, 2,330 bands, 260 eV screening cutoff) on 16 vCPUs (AMD EPYC), summing to 80 s.", "G₀W₀@r²SCAN quasiparticle energies with their ground state, 3 runs (9 atoms, 4 k-points): from 11 s (593 bands, 100 eV screening cutoff) to 42 s (1,213 bands, 165 eV screening cutoff) on 4 vCPUs (AMD EPYC), summing to 74 s.", "r²SCAN+rVV10 single point with band energies, 2 runs (9 atoms, 144 k-points): 9 s (bands at 2 k-points) and 10 s (bands at 13 k-points) on 4 vCPUs (AMD EPYC).", "r²SCAN single point, 2 runs (9 atoms): 7 s (72 k-points) and 9 s (225 k-points) on 4 vCPUs (AMD EPYC).", "r²SCAN single point with band energies (9 atoms, 144 k-points, bands at 96 k-points): 9 s on 16 vCPUs (AMD EPYC).", "r²SCAN single point with band energies, 2 runs (9 atoms, 144 k-points): 14 s (bands at 36 k-points) and 16 s (bands at 51 k-points) on 4 vCPUs (AMD EPYC).", "r²SCAN+SOC single point with band energies (9 atoms, 98 k-points, with a search for the band edges over many further k-points): 10 s on 16 vCPUs (AMD EPYC).", "r²SCAN single point with band energies (9 atoms, 144 k-points, bands at 2 k-points): 9 s on 4 vCPUs (AMD EPYC).", "Together these used 36 vCPU-minutes."]}}